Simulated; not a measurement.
{"formula": "Mg2ZrCu", "space_group": "P4mm", "property": "plasma frequency and Fermi velocity", "method": {"name": "r²SCAN", "program": "The DFT code and BoltzTraP2 26.3.1", "known_error": "In our tests on 28 metals, its plasma frequencies missed the measured ones by 13% in the median and were mostly too high, most of all in the magnets Fe and FeSn, at 1.7 and 2.6 times the measured."}, "notes": ["BoltzTraP2 interpolated the bands from 252 irreducible k-points. The sums over the Fermi surface are at 300 K, without spin–orbit coupling. The plasma frequency is Drude's, unscreened. All electrons are taken to have one mean free path λ, which isn't calculated. Correlations that make electrons heavier are left out.", "These are the figures of the magnetic order that is given, and can change much with that order.", "The remaining notes are on the crystal's structure and ground state.", "r²SCAN can give a metal moments that are too large, or that the real one lacks, and can choose the wrong order."], "caution": "The crystal's structure or ground state is in some doubt; see the notes after the results.", "values": {"plasma_frequency_eV": 5.17, "rms_fermi_velocity_1e5_m_per_s": 6.29, "resistivity_times_mean_free_path_1e-16_ohm_m2": 12.1, "lowest_plasma_frequency_eV": 4.27, "highest_plasma_frequency_eV": 5.57, "resistivity_times_mean_free_path_along_best_axis_1e-16_ohm_m2": 10.8, "resistivity_times_mean_free_path_along_worst_axis_1e-16_ohm_m2": 15.8, "spin_polarisation_of_current_percent": -5}, "structure": {"cell": {"a": 3.114, "c": 8.028}, "sites": [["Mg", "1a", 0, 0, 0], ["Mg", "1b", 0.5, 0.5, 0.2906], ["Zr", "1a", 0, 0, 0.5865], ["Cu", "1b", 0.5, 0.5, 0.802]], "relaxed_in": "r²SCAN", "starting_structure": "a calculated one from the Alexandria database"}, "ground_state": {"method": "r²SCAN", "program": "dft", "energy_above_hull_meV_per_atom": 42, "magnetic_order": "ferromagnetic", "kind_of_order_is_decided_in_this_method": false}, "notes_on_the_results": {"notes": ["The plasma frequency is 5.57 eV in the ab plane and 4.27 along c, with a root mean square of 5.17.", "The resistivity times λ is 10.8 × 10⁻¹⁶ Ω m² in the ab plane and 15.8 along c, with a harmonic mean of 12.1.", "The mean plasma frequency is 3.56 eV for the majority spin and 3.75 eV for the minority spin, which add in squares. In these sums the two spins have 0.28 and 0.22 states per eV and atom, with root-mean-square velocities of 5.79 and 6.86 × 10⁵ m/s. With one relaxation time, the current's spin polarisation is 5%, in favour of the minority spin.", "The remaining notes are on the crystal's structure and ground state.", "The crystal's relaxation began in space group Pmm2 with 4 atoms in the primitive cell, and ended within 0.03 Å of the higher symmetry of space group P4mm.", "Another structure of this formula, one from Alexandria in space group I4/mmm, lies 27 meV per atom below the crystal.", "The magnetic order is undecided, since the lowest states are too close to rank with confidence."]}, "run_times": {"this_property": ["r²SCAN single point with band energies, 3 runs (4 atoms, 3,072 k-points, spin-polarised): from 15 s (bands at 320 k-points) to 20 s (bands at 252 k-points) on 16 vCPUs, summing to 52 s.", "BoltzTraP2, band interpolation and Boltzmann transport, 2 runs (4 atoms, 6 bands): 13 s (105 irreducible k-points) and 13 s (252 irreducible k-points) on 4 vCPUs (AMD EPYC).", "Together these used 16 vCPU-minutes."]}}